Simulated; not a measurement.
{"formula": "KV2Br6", "space_group": "C2/m", "property": "plasma frequency and Fermi velocity", "method": {"name": "r²SCAN+U+rVV10 (U = 1 eV on V)", "program": "The DFT code and BoltzTraP2 26.3.1", "known_error": "In our tests on 28 metals, its plasma frequencies missed the measured ones by 13% in the median and were mostly too high, most of all in the magnets Fe and FeSn, at 1.7 and 2.6 times the measured."}, "notes": ["BoltzTraP2 interpolated the bands from 1692 irreducible k-points. The sums over the Fermi surface are at 300 K, without spin–orbit coupling. The plasma frequency is Drude's, unscreened. All electrons are taken to have one mean free path λ, which isn't calculated. Correlations that make electrons heavier are left out.", "These figures depend on the U, and this method can leave a real Mott insulator metallic.", "These are the figures of the magnetic order that is given, and can change much with that order.", "The remaining notes are on the crystal's structure and ground state.", "r²SCAN+U+rVV10 can choose the wrong magnetic order, or give one to a crystal that really has none.", "With a U, an order of the d orbitals can distort a crystal far more than it really does."], "caution": "Some of these results are doubtful; see the notes after them.", "values": {"plasma_frequency_eV": 0.39, "rms_fermi_velocity_1e5_m_per_s": 0.76, "resistivity_times_mean_free_path_1e-16_ohm_m2": 274, "lowest_plasma_frequency_eV": 0.14, "highest_plasma_frequency_eV": 0.56, "resistivity_times_mean_free_path_along_best_axis_1e-16_ohm_m2": 136, "resistivity_times_mean_free_path_along_worst_axis_1e-16_ohm_m2": null, "spin_polarisation_of_current_percent": 100}, "structure": {"cell": {"a": 6.698, "b": 11.612, "c": 7.047, "beta": 90.55}, "sites": [["K", "2a", 0, 0, 0], ["V", "4h", 0, 0.3328, 0.5], ["Br", "4i", 0.3745, 0, 0.287], ["Br", "8j", 0.1845, 0.1836, 0.7093]], "relaxed_in": "r²SCAN+U+rVV10 (U = 1 eV on V)", "starting_structure": "a calculated one from the Alexandria database"}, "ground_state": {"method": "r²SCAN+U+rVV10", "program": "dft", "energy_above_hull_meV_per_atom": 25, "magnetic_order": "ferromagnetic", "kind_of_order_is_decided_in_this_method": false}, "notes_on_the_results": {"notes": ["The plasma frequency is 0.56 eV along b, 0.35 along a and 0.14 along c, with a root mean square of 0.39.", "The resistivity times λ is 136 × 10⁻¹⁶ Ω m² along b, 355 along a and 1200 along c, with a harmonic mean of 274. A product of over 999 isn't given as a value, since it is only rough, and the k-mesh's noise can make it far too low.", "The mean plasma frequency is 0.39 eV for the majority spin and 0.00 eV for the minority spin, which add in squares. In these sums the two spins have 0.30 and 0.00 states per eV and atom. With one relaxation time, the current's spin polarisation is 100%, in favour of the majority spin.", "A plasma frequency under 0.2 eV may be mostly the k-mesh's noise.", "The remaining notes are on the crystal's structure and ground state.", "The crystal's structure is within 0.1 Å of space group P-31m.", "The crystal's relaxation began in space group P-31m with 9 atoms in the primitive cell, and didn't keep that symmetry.", "The magnetic order is undecided, since the lowest states are too close to rank with confidence.", "The crystal comes out as a metal with its U, which suits insulators: a U favours moments, and an order of charges or orbitals that would open a gap can be missed."]}, "run_times": {"this_property": ["r²SCAN+U+rVV10 single point with band energies, 9 runs (9 atoms, 360 k-points, spin-polarised): from 23 s to 97 s (both of those: bands at 564 k-points) on 16 vCPUs, summing to 8.5 min.", "BoltzTraP2, band interpolation and Boltzmann transport, 4 runs (9 atoms, 3 bands): from 3 s (90 irreducible k-points) to 18 s (1,692 irreducible k-points) on 4 vCPUs (Intel Xeon), summing to 28 s.", "Together these used 2.3 vCPU-hours."]}}